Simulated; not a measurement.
{"formula": "BaYMgNbO6", "space_group": "P1", "property": "Pockels effect", "method": {"name": "r²SCAN perturbation theory for χ⁽²⁾, the Raman tensors, the Born charges and the vibrations at Γ, in a clamped cell at 0 K and at low optical frequency", "program": "The DFT code, with our own scripts for combining those by Veithen, Gonze and Ghosez's formula", "known_error": "In our tests on ten bulk crystals with gaps over 1.5 eV in r²SCAN, a main entry was typically 16% from the measured one and 0.6 to 1.3 times it, but three or four times off against films of AlN and GaN, and other entries were rougher."}, "notes": ["r is in Voigt's notation, with x along a and y in the plane of a and b. Symmetry gives the entries that aren't listed, and all change sign in the inverted crystal.", "Each largest value is over all polarisations of the light and directions of the field. The field's sense, which isn't given, is the one that makes r positive, and its parts' signs follow that.", "A field E changes the refractive index n by −n³rE/2.", "The electrons' and the ions' parts are given for the six largest entries only.", "The remaining notes are on the crystal's structure and ground state.", "In a wide-gap oxide of Ti, V, Nb, Ta, Mo or W, the gap in r²SCAN is typically 0 to 15% below the measured edge of absorption, by our tests."], "structure": {"cell": {"a": 5.632, "b": 5.629, "c": 5.639, "alpha": 90.72, "beta": 118.94, "gamma": 119.8}, "sites": [["Ba", "1a", 0, 0, 0], ["Y", "1a", 0.003, 0.5294, 0.4745], ["Mg", "1a", 0.5039, 0.2551, 0.7528], ["Nb", "1a", 0.5042, 0.7502, 0.2547], ["O", "1a", 0.0132, 0.5259, 0.0676], ["O", "1a", 0.4436, 0.901, 0.9331], ["O", "1a", 0.4495, 0.5404, 0.5339], ["O", "1a", 0.5078, 0.4574, 0.0699], ["O", "1a", 0.6213, 0.1138, 0.4898], ["O", "1a", 0.9969, 0.9389, 0.4874]], "relaxed_in": "r²SCAN", "starting_structure": "a calculated one from the Alexandria database"}, "values": {"largest_r_pm_per_V": 4.47, "largest_n3r_pm_per_V": 38.6, "largest_n3r_over_the_permittivity_along_the_field_pm_per_V": 2.01, "of_the_largest_r": {"light_polarised": "at θ = 24° from z and φ = 90° from x", "field": "at θ = 7° from z and φ = 31° from x", "electrons_part_pm_per_V": 0.51, "ions_part_pm_per_V": 3.96, "clamped_permittivity_along_the_field": 20.6, "vibrations_that_give_most": [{"frequency_cm-1": 167, "part_pm_per_V": 1.54, "kinetic_energy": "52% on O, 29% on Ba and 13% on Y"}, {"frequency_cm-1": 157, "part_pm_per_V": 0.85, "kinetic_energy": "35% on O, 34% on Ba, 19% on Y and 11% on Nb"}, {"frequency_cm-1": 283, "part_pm_per_V": 0.57, "kinetic_energy": "55% on Mg, 34% on O and 10% on Nb"}]}, "of_the_largest_n3r_over_the_permittivity": {"light_polarised": "at θ = 85° from z and φ = −116° from x", "field": "at θ = 89° from z and φ = 67° from x", "refractive_index": 2.074, "r_pm_per_V": 3.8, "electrons_part_pm_per_V": 1.09, "ions_part_pm_per_V": 2.71, "clamped_permittivity_along_the_field": 16.8, "vibrations_that_give_most": [{"frequency_cm-1": 220, "part_pm_per_V": 0.73, "kinetic_energy": "50% on Y, 22% on Nb and 15% on O"}, {"frequency_cm-1": 283, "part_pm_per_V": 0.55, "kinetic_energy": "55% on Mg, 34% on O and 10% on Nb"}]}, "r_pm_per_V": {"r33": -3.62, "r21": 2.57, "r62": 2.34, "r22": 2.0, "r43": -1.71, "r51": 1.5, "r11": -1.34, "r23": -0.87, "r31": -0.8, "r61": -0.58, "r42": -0.53, "r63": -0.46, "r13": 0.39, "r12": 0.37, "r41": -0.27, "r32": -0.23, "r52": -0.19, "r53": 0.03}, "electrons_parts_pm_per_V": {"r33": -0.18, "r21": 0.76, "r62": 0.74, "r22": 0.44, "r43": -0.41, "r51": 0.29}, "ions_parts_pm_per_V": {"r33": -3.45, "r21": 1.8, "r62": 1.6, "r22": 1.55, "r43": -1.3, "r51": 1.21}, "refractive_indices_for_light_polarised": {"at θ = 35° from z and φ = 96° from x": 2.05, "at θ = 57° from z and φ = −104° from x": 2.077, "at θ = 81° from z and φ = −8° from x": 2.103}}, "ground_state": {"method": "r²SCAN", "program": "dft", "energy_above_hull_meV_per_atom": 87, "magnetic_order": "none"}, "notes_on_the_results": {"notes": ["The electrons' response keeps r²SCAN's own gap, which is about 4.0 eV on its k-mesh, though a mesh can miss the band edges. The cell is clamped, as above its acoustic resonances, so the part that a piezoelectric strain adds is left out.", "The product n³r is largest for about the same light and field as r."]}, "run_times": {"this_property": ["r²SCAN DFPT Raman tensors and χ⁽²⁾ with their ground state (10 atoms, 3×3×3 k-mesh, 5×5×5 k-mesh for the density and further k-points of its own for the field's response): 29 s on 16 vCPUs (AMD EPYC).", "r²SCAN DFPT Γ-point phonons, permittivity and Born charges with their ground state (10 atoms, 4×4×4 k-mesh, further k-points of its own for the field's response): 26 s on 16 vCPUs (Intel Xeon).", "Together these used 15 vCPU-minutes."]}}